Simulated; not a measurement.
{"material": "amorphous Ge₄₂Si₁₄Te₂₇Se₁₇", "nominal_atomic_percent": {"Ge": 42.0, "Se": 17.0, "Si": 14.0, "Te": 27.0}, "how_its_cells_were_made": "A learned potential (a NEP) cooled 6 melts of about 100 atoms (starting temperature 1200 K) at 0.7 K/ps, under 0.3 GPa, and another, PET-MAD, annealed them. VASP, in r²SCAN+rVV10 without spin, then relaxed each glass's atoms and volume at 0 K. The melts were cooled under a load, which was chosen to bring six trial glasses near their measured densities. So fast a quench leaves more disorder than a real glass has, and the composition may really crystallise or unmix.", "cell": "Number 6 of 6. One cell's values scatter about the glass's.", "atoms_in_the_cell": {"Ge": 42, "Se": 17, "Si": 14, "Te": 27}, "structure": {"method": "A learned potential's quench, last relaxed in r²SCAN+rVV10 by our DFT code.", "cubic_cell_side_angstrom": 14.1, "positions_angstrom": {"Ge": [[8.93, 2.42, 13.3], [0.03, 9.39, 10.84], [3.06, 8.67, 0.98], [3.84, 2.17, 6.63], [10.63, 8.06, 13.3], [7.56, 1.43, 11.32], [4.5, 12.49, 11.69], [12.42, 6.41, 6.84], [5.7, 11.28, 13.55], [8.8, 13.89, 9.84], [1.2, 9.65, 13.66], [5.16, 0.89, 12.18], [10.4, 13.33, 6.44], [8.31, 11.45, 10.38], [0.53, 1.64, 4.22], [13.96, 7.02, 12.07], [8.08, 8.46, 2.16], [6.3, 13.14, 6.65], [8.93, 5.49, 9.23], [9.83, 4.67, 12.81], [2.51, 11.01, 4.72], [0.49, 11.9, 11.07], [8.83, 2.66, 7.08], [3.14, 13.4, 4.36], [8.56, 6.87, 12.77], [6.71, 10.14, 3.3], [5.92, 8.26, 9.96], [6.84, 7.39, 0.33], [8.18, 7.46, 10.49], [10.97, 1.28, 0.28], [10.81, 4.68, 10.56], [11.68, 9.51, 11.51], [9.68, 9.37, 10.02], [6.13, 5.04, 0.57], [7.43, 2.96, 1.12], [0.31, 2.1, 8.2], [8.65, 3.39, 3.39], [0.11, 3.41, 12.04], [12.52, 8.04, 2.14], [7.54, 9.69, 6.87], [7.61, 11.45, 5.17], [3.9, 2.51, 10.62]], "Se": [[1.72, 5.51, 11.25], [12.83, 8.17, 4.66], [1.82, 4.02, 8.09], [8.64, 0.99, 4.05], [10.79, 13.43, 1.69], [12.04, 0.61, 5.32], [13.11, 0.93, 13.28], [0.29, 11.4, 5.6], [1.74, 3.1, 13.92], [7.85, 10.64, 12.59], [12.45, 6.34, 10.1], [1.91, 6.76, 6.01], [5.0, 4.81, 12.54], [12.97, 4.28, 5.73], [3.27, 9.91, 6.68], [2.27, 3.46, 4.41], [13.91, 9.13, 8.39]], "Si": [[10.8, 0.84, 3.42], [1.25, 10.64, 7.54], [2.01, 9.38, 3.04], [2.79, 4.98, 13.22], [8.0, 6.14, 5.61], [2.76, 6.31, 1.06], [9.83, 6.22, 7.11], [1.13, 4.6, 5.98], [11.21, 0.1, 9.98], [0.9, 7.58, 4.14], [12.71, 13.45, 11.63], [6.36, 7.7, 6.21], [5.1, 8.98, 13.84], [8.36, 0.22, 7.42]], "Te": [[0.57, 5.88, 2.28], [12.05, 12.5, 8.31], [5.04, 8.26, 4.11], [4.97, 6.72, 8.08], [5.33, 0.66, 4.66], [10.16, 11.45, 4.64], [6.15, 10.74, 8.92], [2.24, 12.21, 9.21], [11.68, 2.9, 2.25], [1.74, 0.34, 6.39], [10.03, 8.9, 7.42], [1.8, 0.09, 2.36], [11.79, 5.81, 0.05], [6.73, 3.93, 5.41], [4.98, 0.77, 8.83], [7.23, 3.37, 9.28], [9.32, 6.63, 3.52], [5.42, 1.29, 0.71], [6.07, 12.24, 1.86], [10.22, 9.66, 1.24], [1.34, 1.4, 10.61], [14.04, 10.41, 1.89], [4.33, 4.86, 2.4], [11.5, 2.51, 9.07], [3.94, 8.51, 11.62], [11.25, 11.78, 12.83], [2.1, 12.27, 13.16]]}}, "density": {"method": "The volume that VASP's r²SCAN+rVV10 gave after the learned potential's quench.", "known_error": "It was about 4% under the measured density in 32 chalcogenide glasses and films.", "g_per_cm3": 4.88}, "thermal_conductivity": {"method": "Calculated by the harmonic theory of Allen and Feldman, in r²SCAN+rVV10 without spin, by our plane-wave PAW DFT code. That relaxed the cell's atoms again at its volume, to 0.003 eV/Å, and found its force constants by perturbation theory, at 300 eV and Γ. They were interpolated to 4×4×4 wavevectors, with the long-ranged forces of the Born charges. A mode's diffusivity sums its couplings to the others by the heat flux, and we gave that sum's delta function a Gaussian's standard deviation of 0.43 meV, which is four spacings of the lower half of the modes. The modes have Bose–Einstein statistics, and the structure is frozen at every temperature. Anharmonicity, the long free paths of sound waves, any electrons' heat and a film's interfaces are left out.", "known_error": "It usually reads low, and it failed its check on changes. For about 35 chalcogenide glasses and films at room temperature, it gave a median of about 0.75 of the measured value, and 0.6 to 1.15 for eight in ten. Most bulk selenides read about 0.7, as did Ge₂Sb₂Te₅, the best-measured film, while one laboratory's films and two Te-rich glasses mostly read high. It followed the changes among bulk Ge–Ga–Se glasses, but among like tellurides it did worse than assuming none. Other temperatures are unchecked, and many such glasses soften or crystallise below 600 K.", "at_300_k_w_per_m_k": 0.182, "along_x_y_and_z_at_300_k_w_per_m_k": [0.154, 0.189, 0.203], "by_temperature_w_per_m_k": {"100 K": 0.164, "150 K": 0.175, "200 K": 0.179, "250 K": 0.181, "300 K": 0.182, "400 K": 0.183, "500 K": 0.184, "600 K": 0.184}}, "dielectric_response": {"method": "Perturbation theory in r²SCAN+rVV10 by our DFT code, on one shifted k-point, with the ions' part from the harmonic modes at Γ. One soft mode can dominate that part in a cell.", "known_error": "These weren't checked against measurements, and defect levels in a quenched cell's gap can inflate them. In 99 chalcogenide cells the electronic constant was a median 6% above that of a method in VASP, and the static one 9%. In this cell, the program warned that the k-points may be too few for this response.", "electronic_dielectric_constant": 14.3, "static_dielectric_constant": 21.8, "mean_born_charges_e": {"Ge": 1.24, "Se": -1.92, "Si": 1.51, "Te": -1.51}}, "run_times": ["r²SCAN+rVV10 relaxation, perturbation theory with a field and Allen–Feldman sums in our DFT code (100 atoms): 825 s on 16 vCPUs (AMD EPYC)."]}